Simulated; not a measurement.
{"formula": "SrInGa2", "space_group": "Pnma", "property": "optical response and colour of a metal", "method": {"name": "r²SCAN", "program": "dft", "known_error": "In our tests on 21 metals, its reflectance near 633 nm missed the measured one by 4 percentage points in the median, but by 19 to 28 in copper, TiN and AuAl₂, and in an earlier test by 38 in VN."}, "notes": ["The spectrum is that of independent particles, without local fields or spin–orbit coupling. The free electrons' damping isn't calculated, but taken as 0.1 eV. The transitions between bands are smeared by 0.1 eV, and their lifetimes, which would smooth peaks and dips, are left out.", "A reflectance is a flat surface's at normal incidence, and the colour is that of its mirror reflection in daylight. They and ε are means over polarisations. The film is free-standing and has that mean ε, and the sunlight is AM1.5G. The sphere is far smaller than the wavelength, and a value for a range is a mean over photon energy.", "The lowest plasmon is taken as the first energy at which ε₁ rises through zero with an ε₂ under 2, or under 5 if that zero is sharp. The strongest peak of energy loss can lie far higher. Over 8 eV ε₁ often grazes zero, so the plasmon can be many eV wide, and another zero could have counted. Its energy hasn't been tested against measurement."], "values": {"unscreened_plasma_energy_of_free_electrons_eV": 3.21, "least_unscreened_plasma_energy_over_polarisations_eV": 2.2, "polarisation_of_plasmon_and_onset": "along b", "lowest_plasmon_eV": 11.92, "interband_onset_eV": null, "reflectance_percent": {"450 nm": 58, "550 nm": 58, "633 nm": 57, "650 nm": 56}, "permittivity_at_633_nm": {"ε1": 4.3, "ε2": 28}, "interband_ε2": {"0.5 eV": 26, "0.75 eV": 31, "1 eV": 26, "1.25 eV": 25, "1.5 eV": 27, "2 eV": 28, "3 eV": 17, "5 eV": 5.4}, "colour_CIELAB": {"L*": 81, "a*": -1, "b*": 0, "C*": 1}, "sunlight_absorbed_by_an_opaque_piece_percent": 43, "daylight_through_a_10_nm_film_percent": 17, "width_of_hyperbolic_range_eV": 0.0, "absorption_of_a_small_sphere_in_water_um2_per_um3": {"400 to 700 nm": 12, "700 to 1350 nm": 4.4}, "mean_interband_ε2_from_800_to_2500_nm": 27}, "structure": {"cell": {"a": 7.63, "b": 4.444, "c": 11.775}, "sites": [["Sr", "4c", 0.1363, 0.25, 0.1371], ["In", "4c", 0.1568, 0.25, 0.4407], ["Ga", "4c", 0.0304, 0.25, 0.6618], ["Ga", "4c", 0.1866, 0.25, 0.849]], "relaxed_in": "r²SCAN", "starting_structure": "a calculated one from the Alexandria database"}, "ground_state": {"method": "r²SCAN", "program": "dft", "energy_above_hull_meV_per_atom": 30, "magnetic_order": "none"}, "notes_on_the_results": {"notes": ["The free electrons' plasma energy is 3.21 eV (2.2 along a, 4.5 along b and 2.5 along c). The plasmon is given for light polarised along b, where the crystal conducts best. That polarisation's ε₁ first rises through zero at 0.95 eV, but with an ε₂ of 19 that is too damped to count as a plasmon. The lowest zero that is sharp, or has little loss, is the plasmon at 11.92 eV.", "Up to 8 eV, the mean ε₂ of the transitions between bands has a local peak of 32 at 0.8 eV. For light polarised along b, the ε₂ of the transitions between bands is already over 1 at 0.3 eV, the lowest energy that is looked at, so no onset is given. A clear window, in which it stays under 1 just above the plasmon, is looked for only where the plasmon lies under 5 eV.", "At 633 nm, depending on the polarisation, it reflects 55% along a, 59% along b and 55% along c, a contrast of 3 points by the unrounded values.", "The absorption of a small sphere of it in water has no strong, clear peak between 0.5 and 5 eV, but rises to 94 μm² per μm³ by 5 eV. The sphere's plasmon needs ε₁ near −3.5 and a small ε₂.", "From 0.35 eV to 0.94 eV, ε₁ is negative for one polarisation and positive for another, and that is the widest of several such stretches. But to count as hyperbolic it has to be larger in size than ε₂ in both, and no such range is 0.05 eV wide. Within that stretch it comes nearest at 0.65 eV, where ε is 23 + 36i along a, −21 + 27i along b and 22 + 29i along c."]}, "run_times": {"this_property": ["r²SCAN single point with independent-particle optics (16 atoms, 144 k-points, 72-point k-mesh for the optics, 231 bands, k·p interpolation between the k-points): 5.2 min on 4 vCPUs (Intel Xeon)."]}}